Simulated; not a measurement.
{"material": "amorphous Ge₂₈Sb₁₉Te₂₈Se₂₅", "family": "selector and phase-change alloys", "design": {"base": "Se", "second": "Te", "second_percent": 28, "third": "Ge", "third_percent": 28, "fourth": "Sb", "fourth_percent": 19}, "nominal_atomic_percent": {"Ge": 28.0, "Sb": 19.0, "Se": 25.0, "Te": 28.0}, "method": "A learned potential (a NEP) cooled 6 melts of about 100 atoms (starting temperature 1200 K) at 0.7 K/ps, under 0.3 GPa, and another, PET-MAD, annealed them. r²SCAN+rVV10 then relaxed each glass's atoms and volume at 0 K. The melts were cooled under a load, which was chosen to bring six trial glasses near their measured densities. So fast a quench leaves more disorder than a real glass has, and the composition may really crystallise or unmix. VASP then calculated the cells in r²SCAN+rVV10 at one k-point, without spin. A learned potential proposes how the ions follow a strain or a field, and directions in which it slides are pinned. That can leave one cell's modulus a fifth too high. The moduli are Voigt's averages, an upper bound. Neighbours are counted within 0.4 Å of the sum of their covalent radii but not across four-membered rings, and their means are over the atoms. The mean bond length averages each kind of bond's median. The formation energy is from the elements' crystals and molecules, with no correction. The electrons' responses are plain r²SCAN's. The spectrum is of independent electrons on a finer mesh, with the empty bands raised by HSE06's shift. Tauc's line is fitted where α is 100,000 to 400,000 per cm. The index is at 1550 nm, from that spectrum alone. The index leaves out the defects' absorption, below the Tauc gap or under 0.25 eV in r²SCAN. A nearly gapless cell's index can be a fifth from the others'.", "check_against_measurements": {"summary": "Against measurements on chalcogenide films and glasses, this method's mean error, and its root-mean-square error in a change, were: density 3% low and 4% (32 cases, and 1 with no value); Young's modulus 14% low and 20% (32 cases); index 7% high and 11% (18 cases); dielectric constant κ 4% high and 24% (8 cases, and 2 with no value); Tauc gap 22% low and 29% (27 cases). Over amorphous materials of all sorts, they were 1% high and 2% for 50 bond lengths, and 1% high and 13% for 53 coordination numbers. Between like materials the Tauc gap did no better than predicting no change. There were too few cases to judge dielectric constant κ. No formation energy or thermal conductivity was compared.", "properties": {"density": {"bar": "met", "least_change_taken_as_resolved": "10%"}, "Young's modulus": {"bar": "missed, with an error in a change of 20%, against a bar of 13% and 44% for predicting no change", "least_change_taken_as_resolved": "22%"}, "refractive index": {"bar": "missed, with an error in a change of 11%, against a bar of 3.5% and 22% for predicting no change", "least_change_taken_as_resolved": "13%"}, "mean bond length": {"bar": "missed, with an error in a change of 2.7% among films, against a bar of 2% and 22% for predicting no change", "least_change_taken_as_resolved": "4%"}, "mean coordination number": {"bar": "missed, with an error in a change of 13% (15% among films), against a bar of 10% and 69% for predicting no change", "least_change_taken_as_resolved": "17%"}}, "failed": {"Tauc gap, between like materials": "an error in a change of 29%, against a bar of 9% and 24% for predicting no change"}}, "remarks": ["Tauc's line is fitted to the cells' mean r²SCAN spectrum of independent electrons, raised by that much, where α is 100,000 to 400,000 cm⁻¹."], "density_g_per_cm3": {"mean": 5.375, "standard_error": 0.023, "cells": 6}, "youngs_modulus_gpa": {"mean": 25.261, "standard_error": 0.627, "cells": 6}, "refractive_index": {"mean": 4.342, "standard_error": 0.101, "cells": 4}, "static_dielectric_constant": {"mean": 31.55, "standard_error": 2.872, "cells": 3}, "tauc_gap_ev": {"mean": 0.775, "standard_error": 0.021, "cells": 4}, "mean_coordination": {"mean": 2.827, "standard_error": 0.024, "cells": 6}, "mean_bond_length_angstrom": {"mean": 2.671, "standard_error": 0.01, "cells": 6}, "formation_energy_ev_per_atom": {"mean": -0.047, "standard_error": 0.002, "cells": 6}, "neighbours": {"Ge": {"Ge": {"number": 0.56, "median_distance_angstrom": 2.529}, "Sb": {"number": 0.244, "median_distance_angstrom": 2.704}, "Se": {"number": 1.345, "median_distance_angstrom": 2.449}, "Te": {"number": 1.405, "median_distance_angstrom": 2.715}}, "Sb": {"Ge": {"number": 0.36, "median_distance_angstrom": 2.704}, "Sb": {"number": 0.456, "median_distance_angstrom": 2.953}, "Se": {"number": 0.956, "median_distance_angstrom": 2.676}, "Te": {"number": 1.421, "median_distance_angstrom": 2.899}}, "Se": {"Ge": {"number": 1.507, "median_distance_angstrom": 2.449}, "Sb": {"number": 0.727, "median_distance_angstrom": 2.676}}, "Te": {"Ge": {"number": 1.405, "median_distance_angstrom": 2.715}, "Sb": {"number": 0.964, "median_distance_angstrom": 2.899}}}, "spectrum": {"note": "Near and below the gap it includes the defect states that so fast a quench leaves.", "photon_energy_ev": [0.3, 0.8, 1.3, 1.8, 2.3, 2.8, 3.3, 3.8], "epsilon_2": [0.0, 1.964, 6.473, 11.806, 15.354, 17.111, 16.2, 14.413]}, "notes_on_the_results": {"remarks": ["Cell 3 gave no response to a field. Its Born charges missed their sum rule by over 0.1 e an atom, as a stalled run's can, and it is left out.", "HSE06's highest filled and lowest empty levels at Γ, which may be a defect's, lie 0.88, 0.83, 0.86, 0.62 eV apart in the cells. It puts the six levels on each side of the gap 0.31 eV further apart, on average, than r²SCAN does.", "The cells' own indices are 4.038, 4.397, 4.407, 4.512, and those cells' mean density is 5.376 g/cm³.", "These cells' mean spectrum absorbs at the index's wavelength (α is about 20,000 cm⁻¹), so that figure is the real part."]}, "run_times": ["melt and quench on a learned NEP in LAMMPS, and an anneal on PET-MAD-S 1.6, 6 runs (96 to 104 atoms): 1,160 to 1,244 s each on 4 vCPUs (AMD EPYC).", "r²SCAN+rVV10 relaxation in VASP, 6 runs (96 to 104 atoms): 323 to 977 s each on 16 vCPUs (AMD EPYC, Intel Xeon).", "r²SCAN response to a field in VASP, 4 runs (96 to 104 atoms): 2,041 to 4,642 s each on 16 vCPUs (AMD EPYC).", "r²SCAN+rVV10 force constants in VASP, 3 runs (96 to 104 atoms): 436 to 669 s each on 16 vCPUs (AMD EPYC).", "r²SCAN+rVV10 elastic constants in VASP, 6 runs (96 to 104 atoms): 648 to 1,070 s each on 16 vCPUs (AMD EPYC).", "HSE06 levels in VASP, 4 runs (96 to 104 atoms): 162 to 263 s each on 16 vCPUs (AMD EPYC, Intel Xeon).", "r²SCAN optical spectrum in VASP, 4 runs (96 to 104 atoms): 376 to 781 s each on 16 vCPUs (AMD EPYC, Intel Xeon)."]}